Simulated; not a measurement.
{"formula": "NaAmGeO4", "space_group": "Pnma", "property": "magnetic ground state among collinear orders", "method": {"name": "r²SCAN", "program": "dft", "known_error": "On compounds of Ce, Yb and the actinides in our tests, it told rightly whether a magnet has a net moment or is an antiferromagnet in 29 of 41, and gave moments to 30 of 43 that have no magnetic order."}, "notes": ["The moments are spins alone, and a site's is that within a sphere whose radius is about 0.4 of its atom's shortest bond.", "The values with spin–orbit coupling rest on a further run, with no atom moved and the spins started along c. All the others leave it out.", "Nearly all the compounds of Am from which the hull is built are copies of like elements' compounds, so a missing competing phase is likelier than usual.", "A partly filled 5f shell has several states in r²SCAN, and a calculation can end in one that is up to 0.1 eV per atom above the lowest, with another gap and another ranking of the magnetic orders. In our tests against measurement, r²SCAN bound trivalent americium too weakly, by about 0.8 eV for each Am atom, and tetravalent by 0.4. So it can make americium divalent where it really isn't.", "The moments on americium are the spins alone, without the orbital moment. In trivalent americium, the usual kind, the orbital moment cancels the spin, so americium may really have no moment.", "r²SCAN puts the filled 5f levels of americium too high and the empty ones too low, so the real gap may be much wider than r²SCAN's, as it was by 1.5 to 2 eV in our tests of three dioxides.", "The ground state's two gaps alone don't show whether spin–orbit coupling has inverted the bands.", "With spin–orbit coupling a gap in r²SCAN is usually too narrow, unless the bands are inverted, so it needn't be nearer the real one than the gap without."], "caution": "Some of these results are doubtful; see the notes after them.", "structure": {"cell": {"a": 11.562, "b": 6.744, "c": 5.276}, "sites": [["Na", "4a", 0, 0, 0], ["Am", "4c", 0.2212, 0.25, 0.5182], ["Ge", "4c", 0.4078, 0.25, 0.0651], ["O", "4c", 0.0491, 0.25, 0.3135], ["O", "4c", 0.3973, 0.25, 0.7361], ["O", "8d", 0.165, 0.5486, 0.7134]], "relaxed_in": "r²SCAN", "starting_structure": "a guess, made by putting other elements into another crystal's structure, with its cell estimated from like compounds, by learned potentials and a fit to DFT's volumes"}, "values": {"magnetic_order": "ferromagnetic", "kind_of_order_is_decided_in_this_method": true, "net_moment_μB_per_formula_unit": 6.0, "magnetisation_T": 0.68, "site_moments_μB": {"Am": 5.36}, "with_spin_orbit": {"sizes_of_spin_moments_μB": {"Am": 5.17}, "net_spin_moment_μB_per_formula_unit": 5.83}, "without_it_on_the_same_k_points": {"sizes_of_spin_moments_μB": {"Am": 5.36}, "net_spin_moment_μB_per_formula_unit": 6.0}, "list_of_orders": [{"order": "parallel spins", "energy_meV_per_magnetic_atom": 0}, {"order": "spins opposed in none of the Am–Am pairs at 4.33 Å, all at 6.13 Å and all at 6.28 Å", "energy_meV_per_magnetic_atom": 2.7}, {"order": "spins opposed in half of the Am–Am pairs at 4.33 Å, half at 6.13 Å and none at 6.28 Å", "energy_meV_per_magnetic_atom": 3.2}, {"order": "spins opposed in half of the Am–Am pairs at 4.33 Å, none at 6.13 Å and half at 6.28 Å", "energy_meV_per_magnetic_atom": 3.8}, {"order": "spins opposed in all of the Am–Am pairs at 4.33 Å, all at 6.13 Å and none at 6.28 Å", "energy_meV_per_magnetic_atom": 6.5}]}, "ground_state": {"method": "r²SCAN", "program": "dft", "energy_above_hull_meV_per_atom": 0}, "notes_on_the_results": {"notes": ["By their coarse meshes of k-points, the list's energies can be several meV off.", "This is the lowest state found from 14 collinear starts. The list's distances and energies, per Am, are from rougher runs with fewer k-points, on the structure relaxed from parallel spins. With the full k-points, and relaxed only where that promised a gain, the best other state lies 2.7 meV per Am higher. The list leaves out further states, from +3.9 up."]}}